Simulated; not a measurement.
{"film": "amorphous In–Ga oxide (In:Ga = 1:1)", "defect": "one added H", "method": "Plane-wave PAW DFT in VASP 6.6.1, with the potentials In_d, Ga_d_GW, Zn, O and H, at 450 eV, in a periodic amorphous cell of about 72 metal atoms, made self-consistent at the one k-point (¼, ¼, ¼). Each run begins with a rough one in PBEsol, which in a charged cell gives a BRMIX warning, as it starts from neutral atoms. Every run is a single point at a structure that r²SCAN relaxed in our DFT code, in a cell that a learned potential had quenched. A defect's structure is a minimum from a search about one site. It needn't be the lowest there, nor its charge the stable one. The cell has one defect for about 100 O, and a uniform background cancels any charge. Its O are matched to the perfect film's by the least movement, which also names any vacant site, and a distance from the defect is from the nearest of that site and its H. r²SCAN and LAK are meta-GGAs, and HSE06 is a screened hybrid. A quadrupole coupling, as NMR sees it, is C_Q = eQV_zz/h, where V_zz is the largest principal value in size of the electric field gradient at the nucleus, with the atoms at rest and no spin. η is that tensor's asymmetry, from 0 to 1, and near 1 the sign of C_Q means little. Q is 2.85783 for ²H, −25.58 for ¹⁷O, 772 for ¹¹⁵In, 107 for ⁷¹Ga and 122 for ⁶⁷Zn, in mb (Pyykkö, Mol. Phys. 116, 1328, 2018), the last good to 8%. The cores are frozen, so their polarisation is left out. The atoms described are any H, any hydroxyl's O, the nearest metal to any H on metal and, where electrons are trapped, the nearby metal or pair of metals whose spheres gain most s electrons in r²SCAN. Beside an H, those must also match the metals that hold the electrons in our DFT code. If that leaves no O or no metal, the most changed one is added, which is that within 4 Å whose 1s level the defect moves most, up or down. In, Ga and Zn count as bonded to O within 2.65, 2.35 and 2.5 Å, and to H within 2.45, 2.2 and 2.25, and H to O within 1.3.", "film's_making": "The film is modelled by 8 cubic, periodic and stoichiometric cells of 180 atoms, with no surface and no hydrogen of their own. A learned potential cooled each from a melt, at 10 K/ps from 1,900 to 700 K, at no pressure. r²SCAN relaxed the cells to zero pressure, though a cube keeps a shear stress of about 1 GPa, and aged them: it put a vacancy (neutral, and +2) or a proton at each O, or a hydride beside each metal atom, relaxed, undid that and relaxed again, and kept any form that was over 0.04 eV lower with no O–O or metal–metal bond. A wider search can still find lower ones. A sputtered or ALD film isn't made so, and its structure may differ.", "known_errors": "Against PySCF's r²SCAN with all electrons in 11 small molecules, the gradients at In, Ga and Zn were on average 10 to 12% too small with the usual potentials, and 2 to 4% with semicore ones, which free the next s and p shells. With either they were about 4% too small at O, and 3% too large at H. In four cells of amorphous InGaZnO₄, semicore potentials raised In's by 10%, Ga's by 9% and Zn's by 4%. No value here is corrected for that. In five defects' cells with the usual potentials, a cutoff of 600 eV or four k-points moved an element's in r²SCAN by under 1% on average. No larger cell was tried, and no second code has repeated a film.", "lab_check": "Against seven measured couplings of Zn, Ga and O in crystalline oxides and hydroxides, r²SCAN's median miss was 20%, which misses our bar of 15%, LAK's 20% and HSE06's 18%. r²SCAN's were 20 to 26% too small at three Ga, 43% at the one Zn, and up to 17% too large at three O. With semicore potentials, which we tried afterwards, its median miss was 18%. We found none at In or H, or in a film.", "series": "Quadrupole couplings: added H atoms in amorphous In–Ga oxide (In:Ga = 1:1)", "cell": {"name": "cell 8, site 73", "atoms_with_no_defect": "In36 Ga36 O108", "side_Å": 13.16, "film's_density_g/cm³": 6.02}, "charge": "−1", "hydrogen_is": "H on metal", "atoms_within_4_Å_of_the_defect_or_described_below,_by_their_numbers_in_this_cell,_xyz_in_Å": "H 180: 0.00 0.00 0.00; Ga 46: 1.64 -0.15 0.47; Ga 45: 0.13 1.08 -1.68; O 84: 1.83 1.18 -0.90; O 92: -0.69 -0.45 -2.45; O 122: 1.29 0.50 2.21; O 98: -1.63 1.69 -1.18; O 96: 1.77 -1.98 0.34; O 73: -1.28 -1.97 1.67; In 16: -0.06 -3.05 0.33; In 35: -2.61 1.46 0.69; O 177: -1.51 1.34 2.43; In 27: 0.31 2.40 2.20; Ga 47: -2.49 0.04 -2.14; O 97: -3.26 -0.29 -0.33; O 143: 3.55 0.17 0.99; O 132: 0.17 2.61 -2.80", "about_this_form": ["This form came from a search for H on metal, which usually isn't the lowest at this charge: in r²SCAN a hydroxyl beside a metal–metal bond is often lower."], "nuclei": [{"nucleus": "²H of atom 180", "is": "an H on metal", "neighbours_(and_how_many_O_each_metal_has)": "Ga at 1.71 Å (4 O), Ga at 2.00 Å (4 O); nearest O at 2.36 and 2.58 Å", "C_Q_MHz": {"r²SCAN": 0.039, "LAK": 0.041, "HSE06": 0.04}, "η": {"r²SCAN": 0.58, "LAK": 0.56, "HSE06": 0.59}}, {"nucleus": "¹⁷O of atom 84", "is": "the most changed O within 4 Å", "neighbours_(and_how_many_O_each_metal_has)": "Ga at 1.88 Å (4 O), Ga at 1.89 Å (5 O), Ga at 1.92 Å (4 O)", "from_the_defect_Å": 2.36, "in_the_perfect_film": "Ga at 1.86 Å (4 O), Ga at 1.87 Å (4 O), Ga at 1.99 Å (5 O)", "moved_from_there_Å": 0.18, "in_the_perfect_film_in_r²SCAN": {"C_Q_MHz": 5.71, "η": 0.08}, "C_Q_MHz": {"r²SCAN": 4.47, "LAK": 4.06, "HSE06": 4.73}, "η": {"r²SCAN": 0.31, "LAK": 0.35, "HSE06": 0.31}}, {"nucleus": "⁷¹Ga of atom 46", "is": "the nearest metal to an H on metal", "neighbours": "O at 1.84, 1.89, 1.92 and 2.01 Å; H at 1.71 Å; nearest metal Ga at 2.90 Å", "from_the_defect_Å": 1.71, "in_the_perfect_film": "O at 1.79, 1.84, 1.87 and 1.88 Å; nearest metal Ga at 3.03 Å", "moved_from_there_Å": 0.29, "in_the_perfect_film_in_r²SCAN": {"C_Q_MHz": -18.9, "η": 0.89}, "C_Q_MHz": {"r²SCAN": 9.4, "LAK": -9.5, "HSE06": 9.9}, "η": {"r²SCAN": 1.0, "LAK": 1.0, "HSE06": 0.99}}], "other_atoms_within_4_Å": {"columns": "the atom (and its neighbours), its distance from the defect in Å, C_Q in MHz in the perfect film in r²SCAN, the same here in r²SCAN, LAK and HSE06, and η here in r²SCAN", "rows": ["Ga 45 (4 O and 1 H, was 4 O) 2.00 19.2 20.9 20.9 21.7 0.54", "O 92 (InGa2) 2.58 4.47 5.25 4.92 5.46 0.41", "O 122 (InGa3, was InGa2) 2.61 5.22 3.96 3.76 4.09 0.44", "O 98 (InGa3, was InGa2) 2.63 -2.90 2.06 1.94 2.13 0.87", "O 96 (InGa2) 2.68 5.82 5.29 4.84 5.54 0.21", "O 73 (In2Ga) 2.89 4.51 4.78 4.48 4.95 0.64", "In 16 (5 O) 3.07 -260 -262 -260 -274 0.84", "In 35 (5 O) 3.07 -151 183 180 192 0.71", "O 177 (In3) 3.16 6.02 6.10 5.67 6.38 0.38", "In 27 (5 O) 3.27 118 128 127 137 0.34", "Ga 47 (5 O) 3.28 10.1 10.9 11.0 11.2 0.61", "O 97 (In3Ga) 3.29 1.46 1.62 1.47 1.75 0.46", "O 143 (Ga3) 3.69 5.40 5.03 4.71 5.21 0.50", "O 132 (In2Ga2) 3.84 3.70 2.92 2.73 3.07 0.68"]}, "run_times": ["r²SCAN ground state, with core levels and field gradients, in VASP, 2 runs (180 to 181 atoms): 702 to 797 s each on 16 vCPUs (AMD EPYC).", "LAK ground state, with core levels and field gradients, in VASP (181 atoms): 1,030 s on 16 vCPUs (AMD EPYC).", "HSE06 ground state, with core levels and field gradients, in VASP (181 atoms): 3,659 s on 16 vCPUs (Intel Xeon)."]}